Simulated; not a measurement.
{"formula": "ScTi2NbN4", "space_group": "P2/m", "property": "relaxed structure and formation energy", "method": {"name": "r²SCAN", "program": "dft", "known_error": "On compounds other than oxides and halides in our tests, it missed measured formation enthalpies by 0.06 eV per atom and volumes by 1.6% on average. Its competing phases and elements may have used any of our builds. Put on one zero, their energies agreed within 0.13 meV per atom in nine of ten, but about one magnetic run in fifty ended in another state."}, "notes": ["A learned potential took the relaxation's first steps, and DFT finished it. No distortion of lower symmetry was looked for, except any that an order of spins or orbitals brings, so the crystal may be unstable against one.", "The hull is built from a list of measured and predicted phases of these elements, in the same method. Most of those were relaxed by a learned potential and then loosely by DFT, which in a few left the potential's cell as it was.", "In our tests the cohesive energies of 22 transition metals missed by 0.4 eV per atom on average, and a compound carries its elements' errors in proportion.", "The states at the Fermi level are averaged over about 0.1 eV.", "A label such as Ti1 counts that element's sites, in the structure's order.", "The formation energy is relative to hcp Sc (ferromagnetic in r²SCAN, unlike the real metal; the moments lower that metal by about 40 meV per Sc atom), ω-Ti (lower in r²SCAN than its usual form), bcc Nb and N₂ molecules.", "Our list of phases has no other structure of this formula, so none was compared."], "values": {"formation_energy_eV_per_atom": -1.812, "energy_above_hull_meV_per_atom": 97, "cohesive_energy_eV_per_atom": 6.68, "band_gap_eV": 0.0, "states_at_fermi_level_per_eV_per_atom": 0.38, "unenhanced_sommerfeld_coefficient_mJ_per_K2_per_mol_of_atoms": 0.9, "density_g_per_cm3": 5.91, "volume_Å3_per_atom": 10.17, "magnetic_order": "none", "dimensions_of_bonding": 3, "is_polar": false, "nearest_neighbours_Å": {"Ti–N": 2.13, "Nb–N": 2.2, "Sc–N": 2.2}, "neighbours": {"Sc": "6 N at 2.20 Å, 2 Sc at 3.06 Å, 6 Ti (4 at 3.06 and 2 at 3.08 Å) and 4 Nb at 3.07 Å [ScN₆ octahedron]", "Ti1": "6 N at 2.13 Å, 6 Ti (2 at 3.06 and 4 at 3.07 Å), 4 Sc at 3.06 Å and 2 Nb at 3.08 Å [TiN₆ octahedron]", "Ti2": "6 N at 2.13 Å, 6 Ti (2 at 3.06 and 4 at 3.07 Å), 4 Nb at 3.06 Å and 2 Sc at 3.08 Å [TiN₆ octahedron]", "Nb": "6 N (2 at 2.20 and 4 at 2.21 Å), 2 Nb at 3.06 Å, 6 Ti (4 at 3.06 and 2 at 3.08 Å) and 4 Sc at 3.07 Å [NbN₆ octahedron]", "N1": "3 Ti at 2.13 Å, 1 Sc at 2.20 Å and 2 Nb at 2.21 Å", "N2": "3 Ti at 2.13 Å, 1 Nb at 2.20 Å and 2 Sc at 2.20 Å"}, "lowest_mixture_of_other_formulas": [{"formula": "TiN", "space_group": "Fm-3m", "share_of_atoms": 0.5, "formation_energy_eV_per_atom": -1.943, "structure_is_from": "the Materials Project"}, {"formula": "ScNbN2", "space_group": "P6_3/mmc", "share_of_atoms": 0.5, "formation_energy_eV_per_atom": -1.874, "structure_is_by_analogy": true}], "energy_above_that_mixture_meV_per_atom": 97}, "structure": {"cell": {"a": 5.304, "b": 3.057, "c": 5.318, "beta": 109.24}, "sites": [["Sc", "1a", 0, 0, 0], ["Ti", "1e", 0.5, 0.5, 0], ["Ti", "1g", 0.5, 0, 0.5], ["Nb", "1f", 0, 0.5, 0.5], ["N", "2m", 0.2623, 0, 0.7548], ["N", "2n", 0.2618, 0.5, 0.2545]], "relaxed_in": "r²SCAN", "before_relaxation": {"source": "a calculated one from the Alexandria database", "space_group": "P2/m", "cell": {"a": 5.331, "b": 3.074, "c": 5.345, "beta": 109.03}, "sites": [["Sc", "1a", 0, 0, 0], ["Ti", "1e", 0.5, 0.5, 0], ["Ti", "1g", 0.5, 0, 0.5], ["Nb", "1f", 0, 0.5, 0.5], ["N", "2m", 0.2637, 0, 0.7562], ["N", "2n", 0.2626, 0.5, 0.2539]]}}, "notes_on_the_results": {"notes": ["Through its 6 N, Sc shares edges with 2 Sc, 6 Ti and 4 Nb, and corners with 6 Ti. Through its 6 N, Ti1 shares edges with 4 Sc, 6 Ti and 2 Nb, and corners with 6 Nb. Through its 6 N, Ti2 shares edges with 2 Sc, 6 Ti and 4 Nb, and corners with 6 Sc. Through its 6 N, Nb shares edges with 4 Sc, 6 Ti and 2 Nb, and corners with 6 Ti.", "No lower state came from starting with parallel or opposed spins."]}, "run_times": {"relaxation_and_ground_state": ["The learned potential PET-MAD, first guess at the structure, which DFT may not use (8 atoms): 14 s on 4 vCPUs (AMD EPYC).", "r²SCAN single point, 8 runs (8 atoms): from 8 s (384 k-points, light settings) to 19 s (384 k-points, spin-polarised, light settings) on 4 vCPUs (Intel Xeon), summing to 1.9 min.", "r²SCAN single point, 5 runs: from 5 s (8 atoms, 1,024 k-points) to 22 s (16 atoms, 210 k-points, spin-polarised, light settings) on 16 vCPUs, summing to 53 s.", "r²SCAN relaxation, 2 runs (8 atoms): 9 s (1,024 k-points, 4 steps) and 10 s (432 k-points, 6 steps) on 16 vCPUs (AMD EPYC).", "r²SCAN single point with band energies (8 atoms, 560 k-points, bands at 710 k-points): 6 s on 16 vCPUs (AMD EPYC).", "Together these used 29 vCPU-minutes."]}}